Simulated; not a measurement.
{"formula": "BaTc2O8", "space_group": "C2/m", "property": "Bader charges", "method": {"name": "r²SCAN, with Bader's analysis of the density", "program": "our DFT code", "known_error": "In our tests on over 100 crystals, our DFT code's and VASP's mean charges of an element differed by 0.01 e in the median, and by about 0.3 e at most, in perchlorates, where our DFT code's match a calculation with all the electrons."}, "notes": ["Sites are numbered by element in the order of the structure's list, and are given only where an element's atoms differ by 0.05 e or more.", "A Bader charge is not an oxidation state: in a salt it's usually smaller, and in an alloy it also counts how the atoms share the space.", "Our own script averages the atoms' charges, and gives any maximum of the density on a bond between two like atoms of a non-metal or metalloid to those atoms.", "The remaining notes are on the crystal's structure and ground state.", "The gap in r²SCAN is typically 20 to 30% too narrow, by our tests."], "structure": {"cell": {"a": 7.412, "b": 7.699, "c": 7.329, "beta": 120.27}, "sites": [["Ba", "2a", 0, 0, 0], ["Tc", "4i", 0.383, 0, 0.6937], ["O", "4i", 0.1833, 0, 0.7443], ["O", "4i", 0.2814, 0, 0.4248], ["O", "8j", 0.0351, 0.3198, 0.81]], "relaxed_in": "r²SCAN", "starting_structure": "a calculated one from the Alexandria database"}, "values": {"mean_charges_e": {"Ba": 1.75, "Tc": 2.61, "O": -0.87}, "charges_of_unlike_sites_e": {"O1": -0.82, "O2": -0.9, "O3": -0.88}, "mean_basin_volumes_Å3": {"Ba": 24.4, "Tc": 10.9, "O": 16.7}}, "ground_state": {"method": "r²SCAN", "program": "our DFT code", "energy_above_hull_meV_per_atom": 0, "magnetic_order": "none"}, "run_times": {"this_property": ["Our DFT code, r²SCAN single point with Bader charges (11 atoms, 200 k-points): 22 s on 4 vCPUs (Intel Xeon)."]}}